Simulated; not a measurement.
{"formula": "SrSnSe2", "space_group": "Pmc2_1", "property": "refractive index and optical absorption", "method": {"name": "r²SCAN+rVV10 by independent particles, moved to HSE06's gap, without excitons, local fields, phonons or spin–orbit coupling", "program": "dft", "known_error": "In our tests on 54 crystals with direct gaps over 1.2 eV, it missed the refractive index measured below the gap by 3% on average, while Abbe numbers were about a quarter too high, and absorption near the edge was often only half the measured."}, "notes": ["Coordinates of k are in the reciprocal axes of the conventional cell."], "caution": "Some of these results are doubtful; see the notes after them.", "values": {"refractive_index_at_long_wavelengths": 3.32, "electronic_permittivity": 11.1, "refractive_index_at_589_nm": 3.86, "refractive_index_at_589_nm_by_polarisation": {"along a": 4.49, "along b": 3.84, "along c": 3.27}, "birefringence_at_long_wavelengths": 0.763, "birefringence_at_589_nm": 1.221, "abbe_number": null, "onset_of_direct_absorption_at_1_per_μm_eV": 0.88, "onset_above_band_gap_eV": 0.21, "onset_of_direct_absorption_at_10_per_μm_eV": 1.6, "direct_absorption_at_589_nm_per_μm": 22, "efficiency_of_an_ideal_solar_cell_0.5_μm_thick_by_direct_absorption_percent": 18.4}, "structure": {"cell": {"a": 4.403, "b": 4.271, "c": 11.829}, "sites": [["Sr", "2a", 0, 0.2095, 0], ["Sn", "2b", 0.5, 0.3501, 0.2345], ["Se", "2a", 0, 0.241, 0.7266], ["Se", "2b", 0.5, 0.2902, 0.4545]], "relaxed_in": "r²SCAN+rVV10", "starting_structure": "a calculated one from the Open Quantum Materials Database"}, "ground_state": {"method": "r²SCAN+rVV10", "program": "dft", "energy_above_hull_meV_per_atom": 17, "magnetic_order": "none"}, "notes_on_the_results": {"notes": ["Every transition is moved up by 0.14 eV, which makes the least direct gap 0.78 eV, as in HSE06. The band gap in HSE06 is 0.67 eV, and without phonons nothing is absorbed between the two.", "The transition across r²SCAN+rVV10's least direct gap, at the zone-boundary point k = (0, 0.5, 0), is allowed: its Kane energy 2|p|²/m is 1.49 eV, as a mean over polarisations (0.00 along a, 4.5 along b and 0.00 along c).", "Some polarisation reaches 1 per μm at 0.80 eV, and at 1.24 eV all of them do, a spread of 0.45 eV. By axis, it is first reached at 1.01 eV along a, 0.80 eV along b and 1.24 eV along c.", "Up to 8 eV, the mean ε₂, smoothed by 0.1 eV, has a peak of 13 at 2.6 eV.", "Light of 589 nm lies above the direct gap, so the index there is the real part of a complex one, which we haven't tested and which can change fast with the wavelength. The mean index rises by 0.0806 from 656 to 486 nm, for an Abbe number of 35.5, which doesn't count, since the crystal absorbs at or near those wavelengths.", "Sunlight (AM1.5G) offers 61.1 mA/cm² above the band gap of 0.67 eV, of which a film 500 nm thick on a mirror, with no reflection at its front, absorbs 50.7 by direct transitions. With only the radiative loss of a perfect absorber with that gap, a film's efficiency would be 18.4%.", "The onsets share the error of HSE06's gap. In our tests on 27 semiconductors to which it gave under 1 eV, HSE06 missed the measured gap by 0.2 eV on average.", "The remaining notes are on the crystal's structure and ground state.", "At its size, the gap in r²SCAN+rVV10 is typically 20 to 40% too narrow, by our tests, and can be under half the real one."]}, "run_times": {"this_property": ["HSE06 single point with band energies (8 atoms, 72 k-points, bands at 5 k-points): 29 s on 16 vCPUs (AMD EPYC).", "r²SCAN+rVV10 single point with independent-particle optics (8 atoms, 128 k-points, 107 bands, k·p interpolation between the k-points): 78 s on 4 vCPUs (AMD EPYC).", "r²SCAN+rVV10 single point with independent-particle optics (8 atoms, 128 k-points, 1 k-point for the optics, 23 empty bands): 39 s on 4 vCPUs (AMD EPYC).", "Together these used 16 vCPU-minutes."]}}